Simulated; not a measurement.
{"formula": "Sc12Co6In", "space_group": "Im-3", "property": "magnetic ordering temperature, exchange couplings and magnons", "method": {"name": "r²SCAN linear response, with a classical Monte Carlo", "program": "The DFT code and UppASD 6.0.2"}, "notes": ["The spins are turned slightly, with all the electrons free to relax, and the energy is mapped on E = −Σ J e·e over pairs of unit vectors, so a positive J favours parallel spins.", "The Curie–Weiss temperature is much rougher than an ordering temperature, and can have the wrong sign where couplings compete.", "A coupling's neighbours are the number of such pairs that an atom of its first site has, on average.", "The remaining notes are on the crystal's structure and ground state.", "r²SCAN puts the magnetic metals Cr, Fe and Co too low in energy beside many of their compounds, so one that has been made can seem unstable, most of all where that element is among its competing phases.", "r²SCAN can give a metal moments that are too large, or that the real one lacks, and can choose the wrong order."], "caution": "Some of these results are doubtful; see the notes after them.", "values": {"curie_temperature_K": 201, "mean_field_temperature_K": 285, "curie_weiss_temperature_K": 285, "model_keeps_the_order": true, "magnon_bandwidth_meV": 302, "mean_spins_by_hirshfeld_partitioning_μB": {"Co": 0.7}, "chief_couplings": [{"pair": "Co–Co", "distance_Å": 2.14, "neighbours": 1, "J_meV": 28.6}, {"pair": "Co–Co", "distance_Å": 3.59, "neighbours": 4, "J_meV": 4.5}, {"pair": "Co–Co", "distance_Å": 5.67, "neighbours": 4, "J_meV": 3.3}, {"pair": "Co–Co", "distance_Å": 5.75, "neighbours": 8, "J_meV": 1.3}, {"pair": "Co–Co", "distance_Å": 6.78, "neighbours": 4, "J_meV": -1.0}, {"pair": "Co–Co", "distance_Å": 8.99, "neighbours": 2, "J_meV": 1.2}, {"pair": "Co–Co", "distance_Å": 8.99, "neighbours": 4, "J_meV": 0.7}]}, "structure": {"cell": {"a": 8.994}, "sites": [["Sc", "24g", 0, 0.1953, 0.2966], ["Co", "12e", 0.1191, 0, 0.5], ["In", "2a", 0, 0, 0]], "relaxed_in": "r²SCAN", "starting_structure": "a calculated one from the Alexandria database"}, "ground_state": {"method": "r²SCAN", "program": "dft", "energy_above_hull_meV_per_atom": 47, "magnetic_order": "ferrimagnetic"}, "notes_on_the_results": {"notes": ["In this calculation it is a metal. The moment on Sc (0.28 μB) counts as induced, and not as a spin. Induced moments are by Hirshfeld's partitioning. The spins of Co are given the atoms' own moments, by Hirshfeld's partitioning, since the DFT code's figure for the moment that turns with each is much smaller, or of the other sign. The magnons depend on that choice, and are rough.", "All of one atom's couplings add up to: Co +73.6 meV. The model fades them out between 12 and 24 Å, and each sum is of the faded ones, though the chief couplings are given whole.", "In the model this order is stable against every small turn, so no spiral, canting or other order lies lower.", "Moments this small change their size as they turn, which the model leaves out, so the temperatures may be wrong by a factor of two or more.", "The magnons are from linear spin-wave theory without anisotropy, and the stiffness D of ħω = Dq² is 3360 meV Å². That is an exchange stiffness A of 3.3 pJ/m. The stiffness is for the crystal's own net moment, which is 0.21 times the sum of the model's spins. With the two so far apart, neither stiffness is given as a value. The higher magnons would be broadened by the electrons' spin flips. The model holds these small moments at a fixed size, so its magnons may be far off.", "The response is on a k-mesh of 256 points, with a smearing of 0.1 eV.", "A metal's distant couplings converge slowly. In our test on 142 metals of up to 16 atoms, by the force theorem, a k-mesh 1.5 times as fine, with the couplings faded out by 36 Å, changed the mean-field temperature by a median 1%. It changed those stiffnesses and magnon speeds that we would give as values by a median 3%, and one in ten by over 14%, and it reversed the order's stability against small turns in 9 of the metals."]}, "run_times": {"this_property": ["r²SCAN single point (19 atoms, 4×4×4 k-mesh, spin-polarised, light settings): 21 s on 4 vCPUs (Intel Xeon).", "r²SCAN single point with exchange couplings (19 atoms, 256 k-points, spin-polarised): 16 min on 16 vCPUs (Intel Xeon).", "UppASD, classical Heisenberg Monte Carlo temperature scan with the model's ground state and spin waves (6 spins and 2,847 couplings per cell, supercells of some thousands of spins): 7.1 min on 2 vCPUs (AMD EPYC).", "Together these used 4.5 vCPU-hours."]}}